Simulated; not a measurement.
{"formula": "La3Ni2Zn4", "space_group": "C2/m", "property": "Bader charges", "method": {"name": "r²SCAN, with Bader's analysis of the density", "program": "our DFT code", "known_error": "In our tests on over 100 crystals, our DFT code's and VASP's mean charges of an element differed by 0.01 e in the median, and by about 0.3 e at most, in perchlorates, where our DFT code's match a calculation with all the electrons."}, "notes": ["A Bader charge is not an oxidation state: in a salt it's usually smaller, and in an alloy it also counts how the atoms share the space.", "Our own script averages the atoms' charges, and gives any maximum of the density on a bond between two like atoms of a non-metal or metalloid to those atoms.", "Electrons between the atoms, as in an electride, count as an atom's unless the density has a maximum there."], "values": {"mean_charges_e": {"La": 1.36, "Ni": -0.92, "Zn": -0.56}, "mean_basin_volumes_Å3": {"La": 23.2, "Ni": 20.7, "Zn": 20.6}}, "structure": {"cell": {"a": 11.174, "b": 4.316, "c": 8.473, "beta": 109.17}, "sites": [["La", "2a", 0, 0, 0], ["La", "4i", 0.3243, 0, 0.3475], ["Ni", "4i", 0.3933, 0, 0.7281], ["Zn", "4i", 0.0457, 0, 0.3756], ["Zn", "4i", 0.2803, 0, 0.9404]], "relaxed_in": "r²SCAN", "starting_structure": "a calculated one from the Alexandria database"}, "ground_state": {"method": "r²SCAN", "program": "our DFT code", "energy_above_hull_meV_per_atom": 36, "magnetic_order": "none"}, "run_times": {"this_property": ["Our DFT code, r²SCAN single point with Bader charges (9 atoms, 480 k-points): 18 s on 16 vCPUs (AMD EPYC)."]}}